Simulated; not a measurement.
{"formula": "La3Pt2Zn2Ge4", "space_group": "Immm", "property": "vacancy", "of": {"defect": "Ge vacancy", "site": ["Ge", "4j", 0.5, 0, 0.1922], "ends_as": "Zn on Ge's site, 5.0 Å from a vacancy of Zn", "charge": 0}, "method": {"name": "r²SCAN supercell, relaxed in a fixed cell", "program": "dft", "known_error": "In 25 pure metals the vacancy's energy was 0.3 eV from the measured one on average and up to 1.1 eV off; no alloy or metallic compound was checked, and of magnetic compounds only two oxides, whose O vacancies were 0.3 and 0.9 eV too high."}, "notes": ["It is in a supercell of 55 atoms that repeats every 9.5 Å.", "In the compound the chemical potential of Ge is at most its element's, and wherever it is lower, the vacancy costs less by as much.", "An element's sites are numbered in the order in which the structure lists them.", "The values leave out spin–orbit coupling."], "values": {"formation_energy_with_its_atom_put_in_its_element_eV": 1.81, "the_same_with_no_atom_moved_eV": 2.5, "element_as": "Ge (space group Fd-3m)", "change_of_net_moment_muB": 0.0}, "structure": {"cell": {"a": 4.222, "b": 4.342, "c": 25.732}, "sites": [["La", "2a", 0, 0, 0], ["La", "4j", 0.5, 0, 0.3555], ["Pt", "4j", 0.5, 0, 0.0953], ["Zn", "4i", 0, 0, 0.2499], ["Ge", "4i", 0, 0, 0.451], ["Ge", "4j", 0.5, 0, 0.1922]], "relaxed_in": "r²SCAN", "starting_structure": "a guess, made by putting other elements into another crystal's structure, and relaxing or resizing it with learned potentials"}, "ground_state": {"method": "r²SCAN", "program": "dft", "energy_above_hull_meV_per_atom": 0, "magnetic_order": "none"}, "notes_on_the_results": {"notes": ["Of the sites that DFT relaxed, the cheapest is Ge2.", "Relaxing moves the nearest atoms: 1 Pt by 0.01 Å outwards; 4 Zn by between 0.09 Å inwards and 0.01 Å outwards. One Zn atom moves into the empty site and leaves its own, so the defect is an antisite, 5.0 Å from a vacancy of Zn. The distances that shorten by 0.4 Å or more, to under 3.6 Å, are 1 Pt–Zn from 6.20 to 2.53 Å, 1 La–Zn from 6.89 to 3.24 Å, 1 La–Zn from 5.54 to 3.29 Å, 1 La–Zn from 8.15 to 3.30 Å, 1 Zn–Zn from 6.70 to 2.55 Å, 1 Zn–Zn from 6.06 to 2.55 Å and 2 more, which may include new bonds.", "A learned potential (PET-OMat) gave DFT its first guesses, and found no other low minimum by pushing the atoms around this vacancy. The potential also relaxed nearby atoms of other elements into the empty site. Only its lowest result was a further starting structure for DFT, with one Zn moved in from 5.0 Å away, though the nearest Zn lies at 2.6 Å. That led to the lowest form. A form with the site still empty could persist behind a barrier, which wasn't calculated. Such a starting structure might lower another site too. Such a search can miss a still lower form. Also relaxed: Ge2 from its first guess, 0.46 eV higher (its largest move is Zn's 0.21 Å); Ge1, 0.56 eV higher (its largest move is Pt's 0.08 Å). Part of that comparison is only on the relaxation's coarser k-points."]}, "run_times": {"this_property": ["The learned potential PET-OMat, relaxations of a supercell with a vacancy (54 atoms, 2 defect positions): 33 s on 16 vCPUs (AMD EPYC).", "r²SCAN relaxation in a fixed cell, 2 runs (54 atoms, 18 k-points, 5 steps): 66 to 72 s each on 16 vCPUs (AMD EPYC).", "r²SCAN single point, 8 runs: from 30 s (54 atoms, 18 k-points) to 6.4 min (54 atoms, 144 k-points) on 16 vCPUs, summing to 14 min.", "r²SCAN single point (11 atoms, 90 k-points): 44 s on 4 vCPUs (Intel Xeon).", "r²SCAN relaxation in a fixed cell, 2 runs (18 k-points, 4 steps): 63 s (54 atoms) and 2.8 min (55 atoms) on 16 vCPUs (Intel Xeon).", "r²SCAN single point, 2 runs (54 atoms, 18 k-points, spin-polarised): 16 to 25 min each on 4 vCPUs (Intel Xeon).", "r²SCAN single point (54 atoms, 144 k-points): 23 min on 16 vCPUs (Intel Xeon).", "Together these used 15 vCPU-hours.", "Its runs, timed or not, include those on the perfect crystal, but not any shared ones behind its element's energy.", "Besides those, the learned potential PET-OMat, relaxations with an atom of another element moved into the empty site: 8 min on 16 vCPUs (AMD EPYC), for 64 vacancies at once."]}}